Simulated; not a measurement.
{"formula": "Fr6BaF8", "space_group": "Fm-3m", "property": "band gap", "method": {"name": "HSE06, without phonons or spin–orbit coupling, but for the values that name the coupling", "program": "dft"}, "notes": ["The change that spin–orbit coupling makes to the gap is from HSE06 made self-consistent with it.", "The remaining notes are on the crystal's structure and ground state.", "Nearly all the compounds of Fr from which the hull is built are copies of like elements' compounds, so a missing competing phase is likelier than usual."], "structure": {"cell": {"a": 12.275}, "sites": [["Fr", "24d", 0, 0.25, 0.25], ["Ba", "4a", 0, 0, 0], ["F", "8c", 0.25, 0.25, 0.25], ["F", "24e", 0.2107, 0, 0]], "relaxed_in": "r²SCAN", "starting_structure": "a guess, made by putting other elements into another crystal's structure, with its cell estimated from like compounds, by learned potentials and a fit to DFT's volumes"}, "values": {"band_gap_eV": 6.29, "gap_type": "direct", "valence_top_at": "Γ", "conduction_bottom_at": "Γ", "least_direct_gap_eV": 6.29, "band_gap_with_spin_orbit_eV": 6.04, "least_direct_gap_with_spin_orbit_eV": 6.04}, "ground_state": {"method": "r²SCAN", "program": "dft", "energy_above_hull_meV_per_atom": 32, "band_gap_eV": 5.26, "band_gap_with_spin_orbit_eV": 5.06, "magnetic_order": "none"}, "notes_on_the_results": {"on_the_method": {"known_error": "In our tests on 19 halides to which it gave over 6 eV, HSE06 was 2 eV narrower than the measured gap on average."}}, "run_times": {"this_property": ["HSE06 single point with band energies (15 atoms, 16 k-points, bands at 2 k-points): 17 s on 32 vCPUs (Intel Xeon).", "HSE06 single point (15 atoms, 2×2×2 k-mesh): 5 s on 16 vCPUs (AMD EPYC).", "HSE06+SOC single point (15 atoms, 2×2×2 k-mesh): 3.4 min on 32 vCPUs (Intel Xeon).", "Together these used 2.0 vCPU-hours."]}}